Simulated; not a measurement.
{"formula": "K2Ce(PO4)2", "space_group": "P2_1/c", "property": "orbital make-up of the electronic states", "method": {"name": "r²SCAN, with Löwdin's projections of the states", "program": "our DFT code", "known_error": "In our tests on 61 crystals, our DFT code and VASP agreed within 0.05 eV on a centre and 1 point on a share nine times in ten, but another choice of orbitals often changes a share by 10 to 60% of itself, and typically moves a centre by 0.1 eV, or by 0.3 for an early metal's d and 0.7 for a metal's p."}, "notes": ["Our DFT code projects the states on free atoms' orbitals, made orthogonal by Löwdin's method, and our own script averages over energy, so counts and shares are approximate.", "A shell's centre is the mean energy of the middle 80% of its filled states, over all its element's atoms, and its marks are the means around their 10% and 90% points. Its count includes its share of the bonds, so a formally empty shell has one too.", "What a shell has below the lowest energy that is counted, as in the 2s bands of N, O and F, is left out, so its count can be short.", "Energies are from the valence-band top, and states are counted down to −12 eV, or −17 for K 3p. A shell may have gaps between its marks, so its centre is a mean and needn't be a level. Weight in a distant band can pull a mark far out, and the centre too.", "The shares of the highest filled and the lowest empty state are means over any states that are degenerate with them. Those within 0.3 eV can differ, since a flatter band nearby can outweigh that state.", "The rest of the states lies in shells that aren't named, such as most elements' outer s, or in no orbital, as between the atoms. Most metals' empty p shells aren't projected on, so their neighbours' counts and shares take in part of that weight.", "The d shell of Ce is wide enough to take in part of the neighbours' states, so its weight in the filled states can be too high.", "These states are calculated without spin–orbit coupling, which would split Ce 4f.", "The remaining notes are on the crystal's structure and ground state.", "The gap in r²SCAN is typically 20 to 30% too narrow, by our tests."], "caution": "The crystal's structure or ground state is in some doubt; see the notes after the results.", "structure": {"cell": {"a": 7.631, "b": 10.898, "c": 9.583, "beta": 117.09}, "sites": [["K", "4e", 0.1477, 0.1278, 0.0454], ["K", "4e", 0.3339, 0.1158, 0.4558], ["Ce", "4e", 0.2562, 0.6394, 0.2806], ["P", "4e", 0.0655, 0.6383, 0.8539], ["P", "4e", 0.4642, 0.6304, 0.6375], ["O", "4e", 0.0282, 0.0203, 0.7371], ["O", "4e", 0.0347, 0.2467, 0.2457], ["O", "4e", 0.0547, 0.6426, 0.0106], ["O", "4e", 0.2446, 0.6056, 0.5284], ["O", "4e", 0.2797, 0.6486, 0.8808], ["O", "4e", 0.4381, 0.0217, 0.7498], ["O", "4e", 0.4478, 0.1434, 0.9786], ["O", "4e", 0.4934, 0.7494, 0.7319]], "relaxed_in": "r²SCAN", "starting_structure": "a calculated one from the Materials Project"}, "values": {"filled_shells": {"K 3p": {"electrons_per_atom": 6.0, "centre_eV": -10.96, "lower_mark_eV": -11.2, "upper_mark_eV": -10.7}, "Ce 5d": {"electrons_per_atom": 1.3, "centre_eV": -3.3, "lower_mark_eV": -5.9, "upper_mark_eV": -0.8}, "Ce 4f": {"electrons_per_atom": 0.8, "centre_eV": -1.23, "lower_mark_eV": -3.8, "upper_mark_eV": -0.2}, "P 3p": {"electrons_per_atom": 1.0, "centre_eV": -4.56, "lower_mark_eV": -5.0, "upper_mark_eV": -3.1}, "O 2p": {"electrons_per_atom": 5.0, "centre_eV": -2.22, "lower_mark_eV": -5.3, "upper_mark_eV": -0.3}}, "shares_within_0.3_eV_of_the_valence_band_top_percent": {"O 2p": 95, "Ce 4f": 3, "Ce 5d": 1, "the rest": 2}, "shares_within_0.3_eV_of_the_conduction_band_bottom_percent": {"Ce 4f": 94, "O 2p": 5, "the rest": 1}, "shares_of_the_highest_filled_state_percent": {"O 2p": 96, "Ce 4f": 1, "Ce 5d": 1, "the rest": 2}, "shares_of_the_lowest_empty_state_percent": {"Ce 4f": 97, "O 2p": 2, "the rest": 1}}, "ground_state": {"method": "r²SCAN", "program": "our DFT code", "energy_above_hull_meV_per_atom": 0, "magnetic_order": "none"}, "notes_on_the_results": {"notes": ["The highest energy at which K 3p holds most of the states is −10.70 eV, and the next band begins 3.40 eV above that.", "The remaining notes are on the crystal's structure and ground state.", "Learned potentials relaxed some other structures of this formula and put them higher, and DFT didn't calculate them, so one may still be lower."]}, "run_times": {"this_property": ["Our DFT code, r²SCAN single point with density of states (52 atoms, 36 k-points, 280-point k-mesh for the density of states): 2.9 min on 16 vCPUs (AMD EPYC)."]}}